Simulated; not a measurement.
{"formula": "CaAu6Al4", "space_group": "P-6m2", "property": "Bader charges", "method": {"name": "r²SCAN, with Bader's analysis of the density", "program": "our DFT code", "known_error": "In our tests on over 100 crystals, our DFT code's and VASP's mean charges of an element differed by 0.01 e in the median, and by about 0.3 e at most, in perchlorates, where our DFT code's match a calculation with all the electrons."}, "notes": ["Sites are numbered by element in the order of the structure's list, and are given only where an element's atoms differ by 0.05 e or more.", "A Bader charge is not an oxidation state: in a salt it's usually smaller, and in an alloy it also counts how the atoms share the space.", "Our own script averages the atoms' charges, and gives any maximum of the density on a bond between two like atoms of a non-metal or metalloid to those atoms.", "Electrons between the atoms, as in an electride, count as an atom's unless the density has a maximum there.", "The values leave out spin–orbit coupling."], "structure": {"cell": {"a": 7.389, "c": 4.222}, "sites": [["Ca", "1a", 0, 0, 0], ["Au", "3j", 0.5338, 0.4662, 0], ["Au", "3k", 0.1945, 0.8055, 0.5], ["Al", "1c", "1/3", "2/3", 0], ["Al", "3k", 0.8004, 0.1996, 0.5]], "relaxed_in": "r²SCAN", "starting_structure": "a calculated one from the Alexandria database"}, "values": {"mean_charges_e": {"Ca": 1.46, "Au": -1.41, "Al": 1.75}, "charges_of_unlike_sites_e": {"Au1": -1.36, "Au2": -1.47, "Al1": 1.89, "Al2": 1.71}, "mean_basin_volumes_Å3": {"Ca": 14.1, "Au": 25.8, "Al": 7.7}}, "ground_state": {"method": "r²SCAN", "program": "our DFT code", "energy_above_hull_meV_per_atom": 47, "magnetic_order": "none"}, "run_times": {"this_property": ["Our DFT code, r²SCAN single point with Bader charges (11 atoms, 588 k-points): 49 s on 4 vCPUs (AMD EPYC)."]}}